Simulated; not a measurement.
{"formula": "OsICl6", "space_group": "C2/m", "property": "electric field gradients and quadrupole couplings", "method": {"name": "r²SCAN+rVV10", "program": "dft", "known_error": "These runs use the DFT code's usual PAW data, as the ground state did."}, "notes": ["The gradients are for atoms at rest. Vzz is the tensor's principal value of largest size. A coupling is the size of eQVzz/h, for the isotope's tabulated quadrupole moment Q (Stone, IAEA, INDC(NDS)-0833, 2021). A site's number counts its element's sites in the structure's order.", "Spin–orbit coupling is left out, which can move the gradients at and beside Os and I. In our tests it moved some heavy elements' by next to nothing, and Bi's in Bi₂Se₃ by over half.", "We haven't compared a gradient at Os with measurement, so the known error doesn't cover it.", "The gradients are those of the magnetic state, whose order, uneven filling of the orbitals or slight distortion can give a site a gradient or an asymmetry that the structure's symmetry forbids. Where it makes a site's atoms differ, the largest is given. An NQR line leaves out the hyperfine field of that order, which would split it.", "The gradient at Os depends on how its open d shell is filled, which spin–orbit coupling, left out here, can change. In our tests on four salts of Fe with nearly degenerate d orbitals, the splittings were mostly 1.6 to 3 times too large.", "The remaining notes are on the crystal's structure and ground state.", "Without a U, the gap in r²SCAN+rVV10 of a compound with moments on an open d shell can be several times too narrow.", "The magnetic orders were compared without spin–orbit coupling, which is strong on Os, and can change which is lowest.", "r²SCAN+rVV10 can choose the wrong magnetic order, or give one to a crystal that really has none."], "caution": "Some of these results are doubtful; see the notes after them.", "values": {"sites": {"Os": {"Vzz_1e21_V_per_m2": 27.1, "asymmetry": 0.02, "Vzz_axis": "towards a neighbouring Cl", "isotope": "189Os", "quadrupole_coupling_size_MHz": 564, "highest_NQR_line_MHz": 282}, "I": {"Vzz_1e21_V_per_m2": 192, "asymmetry": 0.05, "isotope": "127I", "quadrupole_coupling_size_MHz": 3192, "highest_NQR_line_MHz": 957}, "Cl1": {"Vzz_1e21_V_per_m2": 16.9, "asymmetry": 0.34, "isotope": "35Cl", "quadrupole_coupling_size_MHz": 33.5, "highest_NQR_line_MHz": 17.0}, "Cl2": {"Vzz_1e21_V_per_m2": 15.9, "asymmetry": 0.73, "isotope": "35Cl", "quadrupole_coupling_size_MHz": 31.4, "highest_NQR_line_MHz": 17.0}, "Cl3": {"Vzz_1e21_V_per_m2": -21.1, "asymmetry": 0.86, "isotope": "35Cl", "quadrupole_coupling_size_MHz": 41.6, "highest_NQR_line_MHz": 23.2}}}, "structure": {"cell": {"a": 10.648, "b": 7.783, "c": 6.852, "beta": 128.43}, "sites": [["Os", "2a", 0, 0, 0], ["I", "2d", 0, 0.5, 0.5], ["Cl", "4g", 0, 0.2923, 0], ["Cl", "4i", 0.1496, 0, 0.8666], ["Cl", "4i", 0.2304, 0, 0.424]], "relaxed_in": "r²SCAN+rVV10", "starting_structure": "a calculated one from the Alexandria database"}, "ground_state": {"method": "r²SCAN+rVV10", "program": "dft", "energy_above_hull_meV_per_atom": 28, "magnetic_order": "antiferromagnetic"}, "notes_on_the_results": {"notes": ["By Löwdin's projections in the DFT code, Os's d orbitals hold 6.23 electrons, and dxy + dx²−y² − (dxz + dyz)/2 − dz² is +0.03, with z along the axis of Vzz. These counts move charge from anions to cations, so they compare only between sites with like neighbours, and to about 0.03 electron. A positive imbalance makes Vzz more positive, but uneven p orbitals, which aren't counted, often outweigh it.", "Where the asymmetry is near 1, Vzz's sign and axis say little.", "The remaining notes are on the crystal's structure and ground state.", "The crystal's relaxation began in space group C2/c with 16 atoms in the primitive cell, and ended within 0.03 Å of the higher symmetry of space group C2/m."]}, "run_times": {"this_property": ["r²SCAN+rVV10 single point with electric field gradients (32 atoms, 48 k-points, spin-polarised): 89 s on 16 vCPUs (Intel Xeon).", "r²SCAN+rVV10 single point (32 atoms, 48 k-points, spin-polarised): 84 s on 16 vCPUs (Intel Xeon).", "Together these used 46 vCPU-minutes."]}}